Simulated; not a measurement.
{"formula": "CuAg2Zn", "space_group": "P4mm", "property": "relaxed structure and formation energy", "method": {"name": "r²SCAN", "program": "our DFT code", "known_error": "On alloys and other crystals with few anions or none in our tests, it missed measured formation enthalpies by 0.05 eV per atom and volumes by 1.5% on average. Its competing phases and elements may have used any of our builds. Put on one zero, their energies agreed within 0.13 meV per atom in nine of ten, but about one magnetic run in fifty ended in another state."}, "notes": ["A learned potential took the relaxation's first steps, and DFT finished it. No distortion of lower symmetry was looked for, except any that an order of spins or orbitals brings, so the crystal may be unstable against one.", "The hull is built from a list of measured and predicted phases of these elements, in the same method. Most of those were relaxed by a learned potential and then loosely by DFT, which in a few left the potential's cell as it was.", "In our tests the cohesive energies of 22 transition metals missed by 0.4 eV per atom on average, and a compound carries its elements' errors in proportion.", "The states at the Fermi level are averaged over about 0.1 eV.", "A label such as Ag1 counts that element's sites, in the structure's order.", "The formation energy is relative to fcc Cu, fcc Ag and hcp Zn."], "values": {"formation_energy_eV_per_atom": -0.002, "energy_above_hull_meV_per_atom": 53, "cohesive_energy_eV_per_atom": 2.78, "band_gap_eV": 0.0, "states_at_fermi_level_per_eV_per_atom": 0.26, "unenhanced_sommerfeld_coefficient_mJ_per_K2_per_mol_of_atoms": 0.62, "density_g_per_cm3": 9.6, "volume_Å3_per_atom": 14.9, "magnetic_order": "none", "dimensions_of_bonding": 3, "is_polar": true, "nearest_neighbours_Å": {"Cu–Zn": 2.5, "Cu–Ag": 2.7, "Ag–Zn": 2.74}, "neighbours": {"Cu": "4 Zn at 2.50 Å, 4 Ag at 2.70 Å and 4 Cu at 2.91 Å", "Ag1": "4 Zn at 2.74 Å and 8 Ag at 2.91 Å", "Ag2": "4 Cu at 2.70 Å and 8 Ag at 2.91 Å", "Zn": "4 Cu at 2.50 Å, 4 Ag at 2.74 Å and 4 Zn at 2.91 Å"}, "lowest_mixture_of_other_formulas": [{"formula": "Ag", "share_of_atoms": 0.5}, {"formula": "Cu5Zn8", "space_group": "I-43m", "share_of_atoms": 0.342, "formation_energy_eV_per_atom": -0.126, "structure_is_from": "the Materials Project"}, {"formula": "Cu3Zn", "space_group": "Pm-3m", "share_of_atoms": 0.158, "formation_energy_eV_per_atom": -0.076, "structure_is_by_analogy": true}], "energy_above_that_mixture_meV_per_atom": 53}, "structure": {"cell": {"a": 2.912, "c": 7.027}, "sites": [["Cu", "1a", 0, 0, 0], ["Ag", "1a", 0, 0, 0.4601], ["Ag", "1b", 0.5, 0.5, 0.7525], ["Zn", "1b", 0.5, 0.5, 0.2027]], "relaxed_in": "r²SCAN", "before_relaxation": {"source": "a calculated one from the Alexandria database", "space_group": "P4mm", "cell": {"a": 2.919, "c": 7.334}, "sites": [["Cu", "1a", 0, 0, 0], ["Ag", "1a", 0, 0, 0.4632], ["Ag", "1b", 0.5, 0.5, 0.753], ["Zn", "1b", 0.5, 0.5, 0.2051]]}}, "repeats": [{"of": "relaxation and ground state", "report": ["VASP relaxed CuAg₂Zn again in r²SCAN, from our DFT code's structure but with its own starting spins, with VASP's own PAW files and energies of the elements. Our DFT code's values are in brackets.", "It has space group P4mm, with a = 2.924 Å (2.912 Å), c = 6.975 Å (7.027 Å), and no atom shifted by more than 0.004 Å within the cell.", "Formation energy: −0.002 eV per atom (−0.002).", "Volume: 14.91 Å³ per atom (14.90).", "Gap: 0.00 eV (0.00)."], "run_times": {"this_calculation": ["The learned potential PET-OMat, finite-difference Hessian to precondition DFT's relaxation, 2 runs (4 atoms): 9 s each on 4 vCPUs (AMD EPYC)."]}}], "notes_on_the_results": {"notes": ["Another structure of this formula, one built by analogy with a form of CuAu₂Zn, in space group Fm-3m, lies 40 meV per atom above the crystal.", "No lower state came from starting with parallel spins."]}, "run_times": {"relaxation_and_ground_state": ["The learned potential PET-MAD, first guess at the structure, which DFT may not use (4 atoms): 11 s on 4 vCPUs (AMD EPYC).", "Our DFT code, r²SCAN single point, 4 runs (4 atoms): from 6 s (576 k-points, light settings) to 12 s (576 k-points, spin-polarised, light settings) on 4 vCPUs (AMD EPYC), summing to 36 s.", "Our DFT code, r²SCAN relaxation (4 atoms, 600 k-points, 5 steps): 11 s on 4 vCPUs (AMD EPYC).", "Our DFT code, r²SCAN relaxation (4 atoms, 3,468 k-points, 7 steps): 18 s on 16 vCPUs (AMD EPYC).", "Our DFT code, r²SCAN single point with band energies (4 atoms, 726 k-points, bands at 325 k-points): 19 s on 4 vCPUs (AMD EPYC).", "Together these used 9.9 vCPU-minutes."]}}